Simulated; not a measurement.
{"formula": "CsC4O3N2H4I", "space_group": "P-1", "property": "electronic permittivity and Born charges", "method": {"name": "HSE06 perturbation theory, with the ions held, on the structure from r²SCAN", "program": "dft", "known_error": "In our tests of HSE06 on 19 crystals without moments, the electronic permittivity was typically 2% from the measured one, and at worst 35% too low, but no tested crystal was molecular or hydrogen-bonded."}, "notes": ["The indices and the reflectance, at normal incidence, hold well below the gap and above the vibrations, and the polarisability is by Clausius and Mossotti's relation. A single permittivity is a mean over directions, and the single index and the reflectance follow from the mean electronic permittivity. The principal indices are listed lowest first, and the birefringence is their spread.", "Tensors have x along a and y in the plane of a and b, and a Born tensor is that of the atom at its site's listed position, with a row for each direction of the field. An element's sites are numbered in the structure's order.", "The structure's stability wasn't tested in HSE06.", "The values leave out spin–orbit coupling.", "The remaining notes are on the crystal's structure and ground state.", "The gap in r²SCAN is typically 20 to 30% too narrow, by our tests.", "With spin–orbit coupling a gap in r²SCAN is usually too narrow, so it needn't be nearer the real one than the gap without."], "caution": "Some of these results are doubtful; see the notes after them.", "structure": {"cell": {"a": 7.363, "b": 7.589, "c": 9.414, "alpha": 110.54, "beta": 101.26, "gamma": 95.92}, "sites": [["Cs", "2i", 0.1745, 0.4053, 0.289], ["C", "2i", 0.2413, 0.9198, 0.6582], ["C", "2i", 0.33, 1.0003, 0.8307], ["C", "2i", 0.359, 0.2279, 0.6487], ["C", "2i", 0.3866, 0.2132, 0.9063], ["O", "2i", 0.1521, 0.7568, 0.5882], ["O", "2i", 0.393, 0.3219, 0.5721], ["O", "2i", 0.4291, 0.2981, 0.0491], ["N", "2i", 0.2764, 0.037, 0.5801], ["N", "2i", 0.3973, 0.3097, 0.8097], ["H", "2i", 0.2411, 0.9489, 0.8935], ["H", "2i", 0.233, 0.9807, 0.4596], ["H", "2i", 0.4538, 0.454, 0.8598], ["H", "2i", 0.4603, 0.9427, 0.8461], ["I", "2i", 0.1328, 0.8417, 0.1605]], "relaxed_in": "r²SCAN", "starting_structure": "a measured one from the Crystallography Open Database"}, "values": {"electronic_permittivity": 2.58, "refractive_index": 1.61, "principal_refractive_indices": [1.505, 1.634, 1.672], "birefringence": 0.167, "reflectance_below_the_gap": 0.054, "electronic_polarisability_Å3_per_formula_unit": 19.5, "electronic_permittivity_tensor": [[2.31, 0.13, 0], [0.13, 2.66, -0.06], [0, -0.06, 2.76]], "born_charges_e": [{"site": "Cs", "mean": 1.37, "tensor": [[1.13, 0.06, -0.02], [0.06, 1.57, 0], [-0.06, -0.02, 1.42]]}, {"site": "C1", "mean": 1.59, "tensor": [[0.89, 0.72, 0.12], [0.65, 2.32, -0.14], [0.19, 0.04, 1.56]]}, {"site": "C2", "mean": -0.42, "tensor": [[-0.26, 0.03, -0.09], [0.02, -0.47, -0.01], [-0.12, 0.08, -0.53]]}, {"site": "C3", "mean": 2.07, "tensor": [[0.86, 0.72, -0.1], [0.66, 2.46, -0.14], [-0.13, -0.01, 2.88]]}, {"site": "C4", "mean": 1.56, "tensor": [[0.88, 0.21, -0.16], [0.12, 1.41, -0.12], [-0.2, -0.62, 2.4]]}, {"site": "O1", "mean": -1.24, "tensor": [[-0.81, -0.48, -0.16], [-0.44, -1.73, -0.58], [-0.05, -0.37, -1.19]]}, {"site": "O2", "mean": -1.31, "tensor": [[-0.75, -0.45, 0.13], [-0.34, -1.73, 0.57], [0.07, 0.61, -1.46]]}, {"site": "O3", "mean": -1.35, "tensor": [[-0.77, -0.08, 0.05], [-0.11, -1.1, -0.17], [0.03, -0.38, -2.18]]}, {"site": "N1", "mean": -1.34, "tensor": [[-0.53, -0.61, 0.03], [-0.5, -2.0, 0.2], [-0.05, -0.18, -1.51]]}, {"site": "N2", "mean": -1.34, "tensor": [[-0.6, -0.24, 0.12], [-0.18, -1.18, 0.19], [0.14, 0.5, -2.25]]}, {"site": "H1", "mean": 0.17, "tensor": [[0.14, -0.01, -0.05], [-0.03, 0.22, -0.18], [-0.03, -0.2, 0.17]]}, {"site": "H2", "mean": 0.58, "tensor": [[0.23, -0.05, 0.03], [-0.07, 0.06, -0.04], [0.03, 0.02, 1.44]]}, {"site": "H3", "mean": 0.62, "tensor": [[0.42, 0.16, 0.11], [0.16, 0.97, 0.46], [0.17, 0.63, 0.46]]}, {"site": "H4", "mean": 0.19, "tensor": [[0.22, 0.02, 0.01], [0, 0.25, -0.14], [0.02, -0.17, 0.1]]}, {"site": "I", "mean": -1.14, "tensor": [[-1.04, 0.01, -0.01], [0, -1.07, 0.08], [-0.01, 0.06, -1.32]]}]}, "ground_state": {"method": "r²SCAN", "program": "dft", "energy_above_hull_meV_per_atom": 79, "magnetic_order": "none"}, "notes_on_the_results": {"notes": ["Those differ slightly, which adds to the error of any difference between the runs, and can by itself fail a check.", "The field's k-mesh was a little too coarse. So HSE06's response is corrected by two thirds of the change that r²SCAN shows from that mesh to a converged one, since HSE06's electronic permittivity changed by about that share in our tests. Uncorrected, the mean electronic permittivity is 2.56."]}, "run_times": {"this_property": ["HSE06 single point (30 atoms, 8 k-points): 24 s on 16 vCPUs (Intel Xeon).", "HSE06 DFPT permittivity and Born charges with their ground state (30 atoms, 8 k-points): 9.0 min on 16 vCPUs (AMD EPYC).", "r²SCAN DFPT permittivity and Born charges with their ground state (30 atoms, 8 k-points): 1.7 min on 16 vCPUs (Intel Xeon).", "r²SCAN DFPT permittivity and Born charges with their ground state (30 atoms, 3×3×3 k-mesh, further k-points of its own for the field's response): 20 s on 16 vCPUs (AMD EPYC).", "Together these used 3.0 vCPU-hours."]}}